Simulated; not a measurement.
{"formula": "Sc3PdAl3Si2", "space_group": "P-62m", "property": "relaxed structure and formation energy", "method": {"name": "r²SCAN", "program": "dft", "known_error": "On alloys and other crystals with few anions or none in our tests, it missed measured formation enthalpies by 0.05 eV per atom and volumes by 1.5% on average. Its competing phases and elements may have used one too. Put on one zero, their energies agreed within 0.13 meV per atom in nine of ten, but about one magnetic run in fifty ended in another state."}, "notes": ["A learned potential took the relaxation's first steps, and DFT finished it. No distortion of lower symmetry was looked for, except any that an order of spins or orbitals brings, so the crystal may be unstable against one.", "The hull is built from a list of measured and predicted phases of these elements, in the same method. Most of those were relaxed by a learned potential and then loosely by DFT, which in a few left the potential's cell as it was.", "In our tests the cohesive energies of 22 transition metals missed by 0.4 eV per atom on average, and a compound carries its elements' errors in proportion.", "The states at the Fermi level are averaged over about 0.1 eV.", "Our list of phases has no other structure of this formula, so none was compared."], "structure": {"cell": {"a": 6.61, "c": 4.059}, "sites": [["Sc", "3f", 0.4208, 0, 0], ["Pd", "1a", 0, 0, 0], ["Al", "3g", 0.7569, 0, 0.5], ["Si", "2d", "1/3", "2/3", 0.5]], "relaxed_in": "r²SCAN", "before_relaxation": {"source": "a calculated one from the Open Quantum Materials Database", "space_group": "P-62m", "cell": {"a": 6.63, "c": 4.064}, "sites": [["Sc", "3f", 0.422, 0, 0], ["Pd", "1a", 0, 0, 0], ["Al", "3g", 0.7559, 0, 0.5], ["Si", "2d", "1/3", "2/3", 0.5]]}}, "values": {"formation_energy_eV_per_atom": -0.83, "energy_above_hull_meV_per_atom": 0, "cohesive_energy_eV_per_atom": 4.86, "band_gap_eV": 0.0, "states_at_fermi_level_per_eV_per_atom": 0.4, "unenhanced_sommerfeld_coefficient_mJ_per_K2_per_mol_of_atoms": 0.93, "density_g_per_cm3": 4.09, "volume_Å3_per_atom": 17.06, "magnetic_order": "none", "dimensions_of_bonding": 3, "is_polar": false, "nearest_neighbours_Å": {"Al–Si": 2.55, "Pd–Al": 2.59, "Sc–Pd": 2.78}, "neighbours": {"Sc": "1 Pd at 2.78 Å, 4 Si at 2.83 Å, 6 Al (2 at 3.01 and 4 at 3.16 Å) and 4 Sc at 3.43 Å", "Pd": "6 Al at 2.59 Å and 3 Sc at 2.78 Å", "Al": "2 Si at 2.55 Å, 2 Pd at 2.59 Å, 2 Al at 2.78 Å and 6 Sc (2 at 3.01 and 4 at 3.16 Å)", "Si": "3 Al at 2.55 Å and 6 Sc at 2.83 Å"}, "shortest_distances_of_other_pairs_Å": {"Si–Si": 3.82}, "lowest_mixture_of_other_formulas": [{"formula": "ScSi", "space_group": "Cmcm", "share_of_atoms": 0.444, "formation_energy_eV_per_atom": -0.87, "structure_is_from": "the Materials Project"}, {"formula": "Sc2Pd3Al9", "space_group": "C2/c", "share_of_atoms": 0.259, "formation_energy_eV_per_atom": -0.683, "structure_is_from": "Alexandria"}, {"formula": "ScPdAl2", "space_group": "Cmcm", "share_of_atoms": 0.222, "formation_energy_eV_per_atom": -0.809, "structure_is_by_analogy": true}, {"formula": "ScAl3", "space_group": "Pm-3m", "share_of_atoms": 0.074, "formation_energy_eV_per_atom": -0.481, "structure_is_from": "the Materials Project"}], "energy_above_that_mixture_meV_per_atom": -50}, "notes_on_the_results": {"notes": ["The formation energy is relative to hcp Sc (ferromagnetic in r²SCAN, unlike the real metal; the moments lower it by about 40 meV per atom), fcc Pd (ferromagnetic in r²SCAN, unlike the real metal; the moments lower it by about 10 meV per atom), fcc Al and diamond Si.", "The relaxed crystal is itself among the listed phases, one from OQMD.", "No lower state came from starting with parallel or opposed spins."]}, "run_times": {"relaxation_and_ground_state": ["The learned potential PET-MAD, first guess at the structure, which DFT may not use (9 atoms): 12 s on 4 vCPUs (Intel Xeon).", "r²SCAN single point, 11 runs: from 8 s (9 atoms, 324 k-points, light settings) to 27 s (18 atoms, 135 k-points, spin-polarised, light settings) on 4 vCPUs (AMD EPYC), summing to 3.1 min.", "r²SCAN single point, 3 runs (18 atoms, spin-polarised, light settings): from 19 s to 33 s (both of those: 162 k-points) on 16 vCPUs (AMD EPYC), summing to 75 s.", "r²SCAN relaxation (9 atoms, 324 k-points, 5 steps): 24 s on 4 vCPUs (AMD EPYC).", "r²SCAN single point with band energies (9 atoms, 360 k-points, bands at 134 k-points): 30 s on 4 vCPUs (AMD EPYC).", "Together these used 37 vCPU-minutes."]}}